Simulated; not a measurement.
{"material": "GaN/Al₀.₅Ga₀.₅N on GaN(0001)", "family": "junctions of wurtzite nitrides and oxides", "design": {"substrate": "GaN", "face": "0001", "first": "GaN", "second": "Al0.5Ga0.5N"}, "junction": "GaN/Al₀.₅Ga₀.₅N on GaN(0001)", "substrate": "GaN", "face": "0001", "method": "VASP. Each layer is strained to the substrate's lattice and relaxed in r²SCAN+rVV10. Its band edges are HSE06's, plus the shift that spin–orbit coupling gives the valence edge in r²SCAN. A superlattice of the two, relaxed in r²SCAN, lines them up. An alloy's conduction edge is the centre of its lowest unfolded valley.", "check_against_measurements": {"summary": "Against ten measured wurtzite junctions, all with GaN or ZnO as one side, changes in the barrier for holes were worse than predicting none. That comes from ScAlN on GaN, which missed a second-hand value (Jin et al., 2020, as quoted by Lonergan et al., 2026) by 0.79 eV. Our DFT code gives the same barrier within 0.01, and the cause is unchecked. Scandium was left out of these rules after that was seen. The other nine missed by 0.07 on average, where their measured barriers average only 0.11 and none is over 0.25, so they miss the bar too. Of four barriers for electrons, two came out at about half the measured value, and one at over twice it. Larger barriers are unchecked, and the gaps weren't scored.", "properties": {"barrier for electrons": {"bar": "missed, with only four measured junctions against the six needed, which were 0.18 eV off on barriers that average 0.33", "least_change_taken_as_resolved": "0.35 eV"}, "barrier for holes": {"bar": "missed, with an error in a change of 0.25 eV, or 0.09 without one junction with scandium, where predicting no change has 0.17 and the bar is half of that", "least_change_taken_as_resolved": "0.35 eV"}}, "failed": {"barrier for holes, counting one junction with scandium, which was then left out of the family": "an error in a change of 0.25 eV, against a bar of 0.09 and 0.17 for predicting no change"}}, "limits": "The atoms are at rest and the interfaces abrupt. Each layer is taken as coherent and uniform, whether or not it could be grown so. This method's gaps are mostly too small, by up to about 0.3 eV in cubic III–V compounds, 0.5 in cubic II–VI ones and 0.9 in ZnO, so it can close a narrow gap that is really open. On this polar face the layers' polarisation gives them fields. The barriers are the steps at the interfaces, without those. An alloy's small cell can split its top valence bands without any strain, which lifts its valence edge. The small cell also mixes the valleys, so the conduction edge can lie 0.3 eV above the cell's lowest level, and is then uncertain by about 0.1. The line-up is the mean over two cuts of the alloy's cell, of which the first is shown.", "definition": "A barrier is the step in energy that a carrier meets in passing from the first layer into the second, as the mean of the superlattice's two interfaces. For electrons it is the second layer's conduction edge less the first's, and for holes the first layer's valence edge less the second's.", "barriers_eV": {"HSE06": {"electrons": 0.559, "holes": 0.337}, "HSE06 with spin–orbit coupling": {"electrons": 0.559, "holes": 0.34}}, "alignment_as_calculated": "of type I, with both carriers in the first layer, though its smaller barrier is near enough to zero for the method's error to change the type", "fields_along_0001_in_the_superlattices_layers_MV_per_cm": [-2.4, 2.2], "first_layer": {"material": "GaN", "cell": "four atoms", "unstrained_a_by_Vegards_law_A": 3.182, "mean_strain_in_plane_percent": 0.0, "strain_along_growth_axis_percent": -0.0, "mean_tensile_stress_in_plane_GPa": 0.0, "mean_bond_lengths_A": {"Ga–N": 1.947}, "band_gap_eV": {"HSE06": 3.224, "HSE06 with spin–orbit coupling": 3.223}, "HSE06_valleys_above_conduction_edge_eV": {"Γ": [-0.0], "U": [2.18, 2.18, 2.18], "K": [3.11], "M": [3.15, 3.15, 3.15]}, "r2SCAN_splitting_of_top_two_valence_bands_eV": 0.004, "structure_before_relaxing": {"cell_A": [[3.182, 0.0, 0.0], [-1.591, 2.756, 0.0], [0.0, 0.0, 5.181]], "symbols": ["Ga", "N", "Ga", "N"], "positions_A": [[0.0, 1.837, 1.295], [0.0, 1.837, 3.238], [1.591, 0.919, 3.886], [1.591, 0.919, 0.648]]}, "structure_after_relaxing": {"cell_A": [[3.182, 0.0, 0.0], [-1.591, 2.756, 0.0], [0.0, 0.0, 5.181]], "symbols": ["Ga", "N", "Ga", "N"], "positions_A": [[0.0, 1.837, 1.291], [0.0, 1.837, 3.243], [1.591, 0.919, 3.881], [1.591, 0.919, 0.652]]}}, "second_layer": {"material": "Al0.5Ga0.5N", "cell": "one special quasirandom structure of 32 atoms", "unstrained_a_by_Vegards_law_A": 3.142, "mean_strain_in_plane_percent": 1.27, "strain_along_growth_axis_percent": -0.5, "mean_tensile_stress_in_plane_GPa": 6.0, "mean_bond_lengths_A": {"Al–N": 1.906, "Ga–N": 1.957}, "band_gap_eV": {"HSE06": 4.12, "HSE06 with spin–orbit coupling": 4.121}, "HSE06_valleys_above_conduction_edge_eV": {"Γ": [0.0], "U": [1.61, 1.62, 1.62], "K": [2.23], "M": [2.25, 2.27, 2.3]}, "r2SCAN_splitting_of_top_two_valence_bands_by_strain_and_the_cells_low_symmetry_eV": 0.084, "structure_before_relaxing": {"cell_A": [[6.364, 0.0, 0.0], [-3.182, 5.511, 0.0], [0.0, 0.0, 10.075]], "symbols": ["Al", "N", "Al", "N", "Ga", "N", "Ga", "N", "Al", "N", "Al", "N", "Ga", "N", "Ga", "N", "Al", "N", "Ga", "N", "Al", "N", "Ga", "N", "Ga", "N", "Al", "N", "Ga", "N", "Al", "N"], "positions_A": [[0.0, 1.837, 1.259], [0.0, 1.837, 3.149], [1.591, 0.919, 3.778], [1.591, 0.919, 0.63], [0.0, 1.837, 6.297], [0.0, 1.837, 8.186], [1.591, 0.919, 8.816], [1.591, 0.919, 5.667], [-1.591, 4.593, 1.259], [-1.591, 4.593, 3.149], [0.0, 3.674, 3.778], [0.0, 3.674, 0.63], [-1.591, 4.593, 6.297], [-1.591, 4.593, 8.186], [0.0, 3.674, 8.816], [0.0, 3.674, 5.667], [3.182, 1.837, 1.259], [3.182, 1.837, 3.149], [4.773, 0.919, 3.778], [4.773, 0.919, 0.63], [3.182, 1.837, 6.297], [3.182, 1.837, 8.186], [4.773, 0.919, 8.816], [4.773, 0.919, 5.667], [1.591, 4.593, 1.259], [1.591, 4.593, 3.149], [3.182, 3.674, 3.778], [3.182, 3.674, 0.63], [1.591, 4.593, 6.297], [1.591, 4.593, 8.186], [3.182, 3.674, 8.816], [3.182, 3.674, 5.667]]}, "structure_after_relaxing": {"cell_A": [[6.364, 0.0, 0.0], [-3.182, 5.511, 0.0], [0.0, 0.0, 10.101]], "symbols": ["Al", "N", "Al", "N", "Ga", "N", "Ga", "N", "Al", "N", "Al", "N", "Ga", "N", "Ga", "N", "Al", "N", "Ga", "N", "Al", "N", "Ga", "N", "Ga", "N", "Al", "N", "Ga", "N", "Al", "N"], "positions_A": [[0.003, 1.836, 1.266], [0.034, 1.854, 3.161], [1.595, 0.919, 3.743], [1.593, 0.917, 0.713], [0.009, 1.838, 6.275], [0.005, 1.837, 8.224], [1.597, 0.92, 8.846], [1.63, 0.937, 5.647], [-1.597, 4.591, 1.264], [-1.597, 4.592, 3.171], [-0.006, 3.673, 3.743], [-0.037, 3.654, 0.701], [-1.593, 4.594, 6.276], [-1.627, 4.577, 8.237], [-0.005, 3.676, 8.846], [-0.002, 3.676, 5.636], [3.18, 1.844, 1.257], [3.146, 1.862, 3.148], [4.768, 0.926, 3.761], [4.771, 0.96, 0.695], [3.174, 1.842, 6.285], [3.175, 1.879, 8.19], [4.765, 0.925, 8.831], [4.736, 0.938, 5.715], [1.6, 4.587, 1.256], [1.596, 4.553, 3.208], [3.188, 3.669, 3.759], [3.223, 3.651, 0.635], [1.595, 4.584, 6.285], [1.625, 4.571, 8.251], [3.185, 3.668, 8.833], [3.185, 3.631, 5.653]]}}, "superlattice_before_relaxing": {"cell_A": [[6.364, 0.0, 0.0], [-3.182, 5.511, 0.0], [0.0, 0.0, 30.694]], "symbols": ["Ga", "N", "Ga", "N", "Ga", "N", "Ga", "N", "Ga", "N", "Ga", "N", "Ga", "N", "Ga", "N", "Ga", "N", "Ga", "N", "Ga", "N", "Ga", "N", "Ga", "N", "Ga", "N", "Ga", "N", "Ga", "N", "Ga", "N", "Ga", "N", "Ga", "N", "Ga", "N", "Ga", "N", "Ga", "N", "Ga", "N", "Ga", "N", "Al", "N", "Al", "N", "Ga", "N", "Ga", "N", "Al", "N", "Al", "N", "Ga", "N", "Ga", "N", "Al", "N", "Ga", "N", "Al", "N", "Ga", "N", "Ga", "N", "Al", "N", "Ga", "N", "Al", "N", "Al", "N", "Al", "N", "Al", "N", "Al", "N", "Al", "N", "Ga", "N", "Ga", "N", "Al", "N"], "positions_A": [[0.0, 1.837, 1.291], [-0.0, 1.837, 3.243], [1.591, 0.919, 3.881], [1.591, 0.919, 0.652], [0.0, 1.837, 6.471], [-0.0, 1.837, 8.423], [1.591, 0.919, 9.062], [1.591, 0.919, 5.833], [0.0, 1.837, 11.652], [-0.0, 1.837, 13.604], [1.591, 0.919, 14.243], [1.591, 0.919, 11.014], [-1.591, 4.593, 1.291], [-1.591, 4.593, 3.243], [-0.0, 3.674, 3.881], [0.0, 3.674, 0.652], [-1.591, 4.593, 6.471], [-1.591, 4.593, 8.423], [-0.0, 3.674, 9.062], [0.0, 3.674, 5.833], [-1.591, 4.593, 11.652], [-1.591, 4.593, 13.604], [-0.0, 3.674, 14.243], [0.0, 3.674, 11.014], [3.182, 1.837, 1.291], [3.182, 1.837, 3.243], [4.773, 0.919, 3.881], [4.773, 0.919, 0.652], [3.182, 1.837, 6.471], [3.182, 1.837, 8.423], [4.773, 0.919, 9.062], [4.773, 0.919, 5.833], [3.182, 1.837, 11.652], [3.182, 1.837, 13.604], [4.773, 0.919, 14.243], [4.773, 0.919, 11.014], [1.591, 4.593, 1.291], [1.591, 4.593, 3.243], [3.182, 3.674, 3.881], [3.182, 3.674, 0.652], [1.591, 4.593, 6.471], [1.591, 4.593, 8.423], [3.182, 3.674, 9.062], [3.182, 3.674, 5.833], [1.591, 4.593, 11.652], [1.591, 4.593, 13.604], [3.182, 3.674, 14.243], [3.182, 3.674, 11.014], [0.003, 1.836, 16.808], [0.034, 1.854, 18.704], [1.595, 0.919, 19.286], [1.593, 0.917, 16.255], [0.009, 1.838, 21.818], [0.005, 1.837, 23.767], [1.597, 0.92, 24.388], [1.63, 0.937, 21.19], [-1.597, 4.591, 16.807], [-1.597, 4.592, 18.714], [-0.006, 3.673, 19.286], [-0.037, 3.654, 16.244], [-1.593, 4.594, 21.819], [-1.627, 4.577, 23.779], [-0.005, 3.676, 24.388], [-0.002, 3.676, 21.179], [3.18, 1.844, 16.8], [3.146, 1.862, 18.691], [4.768, 0.926, 19.304], [4.771, 0.96, 16.238], [3.174, 1.842, 21.828], [3.175, 1.879, 23.733], [4.765, 0.925, 24.374], [4.736, 0.938, 21.258], [1.6, 4.587, 16.799], [1.596, 4.553, 18.75], [3.188, 3.669, 19.302], [3.223, 3.651, 16.177], [1.595, 4.584, 21.828], [1.625, 4.571, 23.794], [3.185, 3.668, 24.376], [3.185, 3.631, 21.196], [0.003, 1.836, 26.909], [0.034, 1.854, 28.805], [1.595, 0.919, 29.387], [1.593, 0.917, 26.356], [-1.597, 4.591, 26.907], [-1.597, 4.592, 28.814], [-0.006, 3.673, 29.387], [-0.037, 3.654, 26.344], [3.18, 1.844, 26.901], [3.146, 1.862, 28.792], [4.768, 0.926, 29.405], [4.771, 0.96, 26.338], [1.6, 4.587, 26.9], [1.596, 4.553, 28.851], [3.188, 3.669, 29.402], [3.223, 3.651, 26.278]]}, "superlattice_after_relaxing": {"cell_A": [[6.364, 0.0, 0.0], [-3.182, 5.511, 0.0], [0.0, 0.0, 30.694]], "symbols": ["Ga", "N", "Ga", "N", "Ga", "N", "Ga", "N", "Ga", "N", "Ga", "N", "Ga", "N", "Ga", "N", "Ga", "N", "Ga", "N", "Ga", "N", "Ga", "N", "Ga", "N", "Ga", "N", "Ga", "N", "Ga", "N", "Ga", "N", "Ga", "N", "Ga", "N", "Ga", "N", "Ga", "N", "Ga", "N", "Ga", "N", "Ga", "N", "Al", "N", "Al", "N", "Ga", "N", "Ga", "N", "Al", "N", "Al", "N", "Ga", "N", "Ga", "N", "Al", "N", "Ga", "N", "Al", "N", "Ga", "N", "Ga", "N", "Al", "N", "Ga", "N", "Al", "N", "Al", "N", "Al", "N", "Al", "N", "Al", "N", "Al", "N", "Ga", "N", "Ga", "N", "Al", "N"], "positions_A": [[0.008, 1.841, 1.271], [0.004, 1.838, 3.23], [1.591, 0.918, 3.868], [1.592, 0.918, 0.605], [-0.001, 1.837, 6.46], [-0.001, 1.837, 8.422], [1.591, 0.919, 9.057], [1.591, 0.918, 5.828], [0.001, 1.836, 11.656], [0.002, 1.836, 13.616], [1.59, 0.917, 14.26], [1.591, 0.919, 11.017], [-1.59, 4.594, 1.264], [-1.591, 4.594, 3.226], [-0.0, 3.675, 3.866], [-0.003, 3.673, 0.611], [-1.591, 4.593, 6.463], [-1.591, 4.592, 8.424], [0.001, 3.674, 9.059], [-0.001, 3.675, 5.826], [-1.591, 4.594, 11.654], [-1.591, 4.596, 13.612], [-0.005, 3.673, 14.253], [0.001, 3.674, 11.021], [3.174, 1.84, 1.273], [3.178, 1.838, 3.231], [4.773, 0.918, 3.858], [4.773, 0.921, 0.668], [3.183, 1.837, 6.46], [3.183, 1.837, 8.421], [4.773, 0.918, 9.059], [4.773, 0.919, 5.821], [3.181, 1.836, 11.656], [3.18, 1.835, 13.616], [4.773, 0.922, 14.256], [4.773, 0.918, 11.022], [1.59, 4.584, 1.268], [1.591, 4.589, 3.228], [3.182, 3.675, 3.866], [3.185, 3.673, 0.616], [1.591, 4.594, 6.459], [1.591, 4.593, 8.421], [3.181, 3.674, 9.059], [3.183, 3.675, 5.826], [1.591, 4.593, 11.661], [1.59, 4.593, 13.625], [3.186, 3.673, 14.251], [3.181, 3.674, 11.021], [0.003, 1.837, 16.8], [0.035, 1.856, 18.696], [1.595, 0.919, 19.29], [1.59, 0.916, 16.233], [0.01, 1.837, 21.828], [0.005, 1.837, 23.775], [1.599, 0.92, 24.399], [1.63, 0.937, 21.191], [-1.592, 4.594, 16.805], [-1.593, 4.594, 18.71], [-0.006, 3.673, 19.294], [-0.039, 3.654, 16.215], [-1.594, 4.593, 21.826], [-1.627, 4.577, 23.785], [-0.005, 3.676, 24.399], [-0.001, 3.675, 21.183], [3.178, 1.838, 16.794], [3.146, 1.859, 18.685], [4.768, 0.926, 19.307], [4.773, 0.96, 16.22], [3.175, 1.843, 21.833], [3.176, 1.88, 23.736], [4.765, 0.926, 24.389], [4.737, 0.938, 21.259], [1.591, 4.59, 16.799], [1.592, 4.554, 18.749], [3.188, 3.668, 19.298], [3.22, 3.655, 16.21], [1.596, 4.583, 21.837], [1.626, 4.571, 23.802], [3.186, 3.667, 24.387], [3.186, 3.63, 21.193], [0.004, 1.838, 26.922], [0.036, 1.858, 28.813], [1.591, 0.918, 29.403], [1.594, 0.917, 26.365], [-1.596, 4.59, 26.921], [-1.595, 4.591, 28.825], [-0.007, 3.672, 29.411], [-0.038, 3.654, 26.351], [3.179, 1.844, 26.919], [3.146, 1.862, 28.81], [4.773, 0.925, 29.417], [4.771, 0.961, 26.351], [1.599, 4.586, 26.914], [1.594, 4.55, 28.862], [3.188, 3.672, 29.419], [3.223, 3.65, 26.288]]}, "run_times": ["r²SCAN+rVV10 relaxation of a strained layer in VASP, 2 runs (4 to 32 atoms): 84 to 1,066 s each on 16 vCPUs (Intel Xeon).", "r²SCAN and HSE06 levels of a strained layer in VASP, 2 runs (4 to 32 atoms): 319 to 1,725 s each on 16 vCPUs (AMD EPYC, Intel Xeon).", "r²SCAN levels of a strained layer, without and with spin–orbit coupling, in VASP, 2 runs (4 to 32 atoms): 88 to 636 s each on 16 vCPUs (AMD EPYC, Intel Xeon).", "r²SCAN relaxation of the superlattice in VASP, 2 runs (96 atoms): 757 to 1,462 s each on 60 vCPUs (AMD EPYC)."]}